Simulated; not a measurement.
{"formula": "AgInCr4Se8", "space_group": "F-43m", "property": "magnetic ground state among collinear orders", "method": {"name": "r²SCAN", "program": "dft", "known_error": "On insulators without a U in our tests, it told rightly whether a magnet has a net moment or is an antiferromagnet in 124 of 135, missed measured ordered moments by 0.4 μB on average, and gave an order to 9 of 22 that really have none. Its competing phases and elements may have used one too. Put on one zero, their energies agreed within 0.13 meV per atom in nine of ten, but about one magnetic run in fifty ended in another state."}, "notes": ["The moments are spins alone, and a site's is that within a sphere whose radius is about 0.4 of its atom's shortest bond.", "A label such as Se1 counts that element's sites, in the structure's order."], "caution": "Some of these results are doubtful; see the notes after them.", "structure": {"cell": {"a": 10.78}, "sites": [["Ag", "4a", 0, 0, 0], ["In", "4c", 0.25, 0.25, 0.25], ["Cr", "16e", 0.6292, 0.6292, 0.6292], ["Se", "16e", 0.389, 0.389, 0.389], ["Se", "16e", 0.8613, 0.8613, 0.8613]], "relaxed_in": "r²SCAN", "starting_structure": "a calculated one from the Materials Project"}, "values": {"magnetic_order": "ferromagnetic", "kind_of_order_is_decided_in_this_method": true, "net_moment_μB_per_formula_unit": 12.0, "magnetisation_T": 0.45, "site_moments_μB": {"Ag": -0.04, "Cr": 2.94, "Se1": -0.07, "Se2": -0.14}, "list_of_orders": [{"order": "parallel spins", "energy_meV_per_magnetic_atom": 0}, {"order": "spins opposed in none of the Cr–Cr pairs at 3.68 Å, half at 3.94 Å and half at 6.60 Å", "energy_meV_per_magnetic_atom": 6.8}, {"order": "spins opposed in none of the Cr–Cr pairs at 3.68 Å, 2/3 at 3.94 Å and 2/3 at 6.60 Å", "energy_meV_per_magnetic_atom": 9.2}, {"order": "spins opposed in 2/3 of the Cr–Cr pairs at 3.68 Å, none at 3.94 Å and 2/3 at 6.60 Å", "energy_meV_per_magnetic_atom": 41}]}, "ground_state": {"method": "r²SCAN", "program": "dft", "energy_above_hull_meV_per_atom": 0}, "notes_on_the_results": {"notes": ["By their coarse meshes of k-points, the list's energies can be several meV off.", "This is the lowest state found from seven collinear starts. The list's distances and energies, per Cr, are from rougher runs with fewer k-points, on the structure relaxed from parallel spins. With the full k-points, and relaxed only where that promised a gain, the best other state lies 6.9 meV per Cr higher. The gap depends on the magnetic order: on the k-points of the final runs in r²SCAN, an order with opposed spins at +6.9 meV per Cr has a gap about 0.5 eV wider than the given order's. The list leaves out further states, from +57 up.", "Without a U, the gap in r²SCAN of a compound with moments on an open d shell can be several times too narrow."]}}